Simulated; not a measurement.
{"formula": "Li2PmErSe4", "space_group": "P2/m", "property": "electric field gradients and quadrupole couplings", "method": {"name": "r²SCAN", "program": "our DFT code", "known_error": "In our tests on 74 crystals, 83 quadrupole couplings of various elements lay typically 10% from the measured ones, and within 25% four times in five, though small ones can be far off."}, "notes": ["The gradients are for atoms at rest. Vzz is the tensor's principal value of largest size. A coupling is the size of eQVzz/h, for the isotope's tabulated quadrupole moment Q (Stone, IAEA, INDC(NDS)-0833, 2021). A site's number counts its element's sites in the structure's order.", "Any hyperfine field from the 4f moments of Pm and Er is left out.", "The remaining notes are on the crystal's structure and ground state.", "Pm and Er are calculated as trivalent, with their 4f electrons held in the core, so those moments and levels are left out. Their PAW files are pslibrary's, regenerated with an added f projector that was set by agreement with VASP.", "The gap in r²SCAN is typically 20 to 30% too narrow, by our tests."], "values": {"sites": {"Li1": {"Vzz_1e21_V_per_m2": 0.017, "asymmetry": 0.29, "Vzz_axis": "at 64° to its shortest bond (to Se)", "isotope": "7Li", "quadrupole_coupling_size_MHz": 0.016, "highest_NQR_line_MHz": 0.008}, "Li2": {"Vzz_1e21_V_per_m2": 0.014, "asymmetry": 0.16, "Vzz_axis": "at 73° to its shortest bond (to Se)", "isotope": "7Li", "quadrupole_coupling_size_MHz": 0.014, "highest_NQR_line_MHz": 0.007}, "Pm": {"Vzz_1e21_V_per_m2": null}, "Er": {"Vzz_1e21_V_per_m2": null}, "Se1": {"Vzz_1e21_V_per_m2": 1.91, "asymmetry": 0.32}, "Se2": {"Vzz_1e21_V_per_m2": -2.0, "asymmetry": 0.73}}}, "structure": {"cell": {"a": 6.919, "b": 4.094, "c": 7.097, "beta": 109.98}, "sites": [["Li", "1a", 0, 0, 0], ["Li", "1f", 0, 0.5, 0.5], ["Pm", "1e", 0.5, 0.5, 0], ["Er", "1g", 0.5, 0, 0.5], ["Se", "2m", 0.245, 0, 0.74], ["Se", "2n", 0.2491, 0.5, 0.2577]], "relaxed_in": "r²SCAN", "starting_structure": "a calculated one from the Alexandria database"}, "ground_state": {"method": "r²SCAN", "program": "our DFT code", "energy_above_hull_meV_per_atom": 5, "magnetic_order_without_4f_moments": "none"}, "notes_on_the_results": {"notes": ["In 10²¹ V/m², Vzz comes out as +1.92 (asymmetry 0.64) at Pm and +1.4 (asymmetry 0.30) at Er. That isn't given as a value, since the 4f electrons are frozen as a round shell, which leaves out their own gradient."]}, "run_times": {"this_property": ["Our DFT code, r²SCAN single point with electric field gradients (8 atoms, 224 k-points): 21 s on 4 vCPUs (Intel Xeon)."]}}